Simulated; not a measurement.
{"formula": "Tl2TeAt4", "space_group": "I4/mmm", "property": "band gap", "method": {"name": "HSE06, without phonons or spin–orbit coupling, but for the values that name the coupling", "program": "dft", "known_error": "In our tests on ten halides of Tl or Pb, HSE06 without spin–orbit coupling missed the measured gap by 0.3 eV on average, either way."}, "notes": ["HSE06's band edges were sought on its k-mesh, at points where the ground state's bands lie at or near their edges, and where its own levels pointed to a narrower gap. So a place that symmetry doesn't fix is usually taken from those bands, and is only rough.", "The change that spin–orbit coupling makes to the gap is from HSE06 made self-consistent with it.", "In our tests on five halides of Tl or Pb, HSE06's gap with the coupling was 0.4 to 1.0 eV narrower than the measured one.", "Coordinates of k are in the reciprocal axes of the conventional cell.", "The remaining notes are on the crystal's structure and ground state.", "Nearly all the compounds of At from which the hull is built are copies of like elements' compounds, so a missing competing phase is likelier than usual.", "Spin–orbit coupling, left out unless a result names it, is strong in At. In our r²SCAN tests it raised four astatides' formation energies by 0.2 eV per At atom, lowered KAtF₄'s by as much, and narrowed the astatides' gaps by up to 0.9 eV."], "values": {"band_gap_eV": 1.4, "gap_type": "indirect", "valence_top_at": "zone-boundary point k = (0, 0, 1)", "conduction_bottom_at": "near k = (0.51, 0, 0)", "least_direct_gap_eV": 1.7, "least_direct_gap_at": "zone-boundary point k = (0, 0, 1)", "band_gap_with_spin_orbit_eV": 0.98, "gap_type_with_spin_orbit": "direct, or nearly so", "least_direct_gap_with_spin_orbit_eV": 0.98}, "structure": {"cell": {"a": 8.343, "c": 8.717}, "sites": [["Tl", "4d", 0, 0.5, 0.25], ["Te", "2a", 0, 0, 0], ["At", "8h", 0.2602, 0.2602, 0]], "relaxed_in": "r²SCAN+rVV10", "starting_structure": "a guess, made by putting other elements into another crystal's structure, with its cell estimated from like compounds, by learned potentials and a fit to DFT's volumes"}, "ground_state": {"method": "r²SCAN+rVV10", "program": "dft", "energy_above_hull_meV_per_atom": 49, "band_gap_eV": 0.92, "band_gap_with_spin_orbit_eV": 0.7, "magnetic_order": "none"}, "notes_on_the_results": {"notes": ["The coupling changes the ground state's gap by at most a third, and on average narrows its direct gaps by under a third of the least one, so the bands are taken not to be inverted by it."]}, "run_times": {"this_property": ["HSE06 single point with band energies, 3 runs (7 atoms): from 10 s (32 k-points, bands at 1 k-point) to 22 s (75 k-points, bands at 6 k-points) on 16 vCPUs (AMD EPYC), summing to 46 s.", "HSE06+SOC single point (7 atoms, 32 k-points): 7.4 min on 16 vCPUs (Intel Xeon).", "Together these used 2.2 vCPU-hours."]}}